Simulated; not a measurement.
{"defect": "a vacancy of Si", "place": "1.7 Å into the Si from interface 1, the upper (001) face of Si under SiO₂", "stack": "HfO₂/SiO₂ on Si(001)", "series": ["the vacancy at site 85 in a stack of HfO₂/SiO₂ on Si(001), and in stacks of the same bonding, by the channel's share of Ge", "the vacancy at site 85 in a stack of HfO₂/SiO₂ on Si(001), and in stacks of the same bonding, by the high-κ layer's share of Zr", "the Si vacancy in a stack of HfO₂/SiO₂ on Si(001), by its depth at interface 1, the upper (001) face of Si under SiO₂"], "model": "The clean cell has 289 atoms and is 10.9 × 10.9 Å in the plane. It repeats 16 Å of Si, 6 Å of amorphous SiO₂, 10 Å of amorphous HfO₂ and 6 Å of amorphous SiO₂, with no vacuum. The cell is a periodic stack of 16 Å of Si(001), at its own r²SCAN lattice in the plane, and 10 Å of amorphous HfO₂, of about 9.5 g/cm³, with 6 Å of amorphous SiO₂ between them on each side. The channel's two faces have 24 Si–O and 4 Si–H bonds, and 2 Si–Si between their own atoms. The film has just enough oxygen to close every shell. The learned potentials NEP89 and PET-MAD melted the film and cooled it over about 160 ps, with restraints that kept the faces' chosen bonds, the layers and a small dipole, and kept it from crystallising. It was chosen from several such quenches for a clean gap and a weak field in the channel, in r²SCAN. r²SCAN made and undid 24 defects in it, to let it settle, and relaxed its atoms and its period. A real interface has many local structures, and this is only one model.", "method": "Plane-wave PAW DFT in our DFT code, with waves that fade out about a cutoff of 510 eV and end at 561, the one k-point (¼, ¼, ¼) and 0.01 eV of Gaussian smearing. The meta-GGA r²SCAN and the screened hybrid HSE06 each relaxed all the atoms, at a fixed lattice. The learned potential PET-MAD, which knows no charge, relaxed 72 starts near this site and proposed 32 forms. Rough neutral single points, and then the relaxed states' orbitals, suggested which charges could be stable with the Fermi level between about -1.6 and 2.7 eV on HSE06's scale below. No charge past ±4 was tried, nor past ±2 in a cell that differs from the clean one only by an O atom or an added H. r²SCAN relaxed the likeliest forms, and some that were built by rule, with the charge +4, +3, +2, +1, 0, −1, −2, −3 or −4. In each charge that it held, it also relaxed any new form among the lowest two that another learned potential found from those forms and 32 or more distortions. That search had two rounds, whose starts and forms are counted together, repeats included. The second had more and other distortions, and handed up to twice as many forms to r²SCAN. HSE06 relaxed the lowest of them and further starts, with the charge +2, +1, 0, −1 or −2. Each charge's lowest state was then solved again, in every functional, with a free spin and a search for lower electronic states. A charge counts only if it stays at the defect. Its periodic images are removed by this study's own solution of Komsa and Pasquarello's model, with a Gaussian charge and a fitted dipole between layers of calculated permittivity, lined up at the far atoms. As a check, HSE06 relaxed each state again in a cell of twice the area, without that search. A layer's band edges are calculated apart, in the same functional on a k-mesh, and lined up by the potential at its inner atoms. They are the bulk material's, and lack a thin layer's confinement, though a monolayer's are those of the lone sheet. A crystal's have r²SCAN's shift from spin–orbit coupling, which nothing else has, and a glass's lie in the tails of its bands. No energy has vibrations or temperature.", "known_errors": "Against 10 measured levels of dangling bonds at Si and SiC under SiO₂, HSE06 was 0.58 eV off on average (28% of the gap). That failed our check, as it did no better between like cases than predicting no change. On Si its +1/0 levels were on average 0.31 eV too low (28%), and its 0/−1 levels 0.13 eV too high (12%). On SiC those of a C adatom over a second-layer C, which may not be the measured centre, were 2.01 eV too high (62%). Against 46 measured levels of main-group defects in bulk crystals, placed in the middle of such stacks' channels, HSE06 gave a value for 43, and was 0.13 eV off on average (7% of the gap). That missed our marks, but beat predicting no change between like cases. Against 24 measured levels of transition metals placed likewise, HSE06 was 0.18 eV off on average (13% of the gap). That passed our check. Against 9 measured levels in insulators, which are less surely assigned, HSE06 gave a value for 7, and was 0.54 eV off on average (8% of the insulator's calculated gap), mostly too low. That missed our marks, but beat predicting no change between like cases. Against 36 measured valence offsets at insulators, HSE06 was 0.73 eV off on average (36% of their size), mostly too low. That missed our marks, but beat predicting no change between like cases. HSE06's isotropic hyperfine couplings were a median of 22% from 9 measured ones. That missed our marks, but beat predicting no change between like cases. This stack's HSE06 barrier for holes from Si into amorphous SiO₂, as a mean over its interfaces, is 0.61 eV (14%) under the median of 4 laboratories' measurements. This stack's HSE06 barrier for holes from amorphous HfO₂ into amorphous SiO₂, as a mean over its interfaces, is 0.54 eV (53%) under the median of 2 laboratories' measurements. This stack's HSE06 barrier for electrons from the valence edge of Si into amorphous SiO₂, as a mean over its interfaces, is 0.63 eV (15%) under the median of 2 laboratories' measurements. A 4×4 k-mesh moved r²SCAN's formation energies of seven defects by up to 0.03 eV (about 1%) in a stack on Si that is 12 Å wide, and a Si vacancy's by 0.18 eV (about 5%) in one of 11 Å. The search for forms had one round unless the method says two, and it can miss a lower one, above all in a glass. After one round, a harder search put some charge over 0.1 eV lower in r²SCAN in 18 of 70 random defects, by 0.55 eV on average (19% of those formation energies) and up to 1.3. After two, a third round did so in 8 of 50 others, by 0.47 eV on average (23% of those formation energies) and up to 1.0. A state with fewer than two unpaired electrons had our DFT code's light search for lower electronic states, and its standard one lowered none of 180 such states. In 139 defects, VASP's r²SCAN levels on the same structures differed by 0.02 eV on average (0.8% of the first layer's HSE06 gap).", "notes": ["In r²SCAN charge +1 lies 0.70 eV lower, by its relaxation alone, once the defect has moved to a site nearby, which isn't counted here.", "In HSE06's charge +2 and +1 a neighbouring O has moved into the vacant site and left its own, which makes another defect. So a level between such a charge and another joins two different defects.", "In HSE06 these atoms have left their sites in the clean stack, by up to 2.6 Å: in charge +1, O97; in charge 0, −1 and −2, O99. The energies and levels of such a charge include that rearrangement.", "A cell of twice the area moves HSE06's energy of charge −2 by +0.26 eV, so the values aren't converged to better than that.", "At a level outside the gap of Si, one of the two charges would in time give its carrier to those bands. It stays at the defect here, since this thin cell's gap is wider or its own atoms hold it."], "conventions": "Edges, levels and orbitals count from each functional's own valence edge of Si, where that layer comes nearest to the defect. A formation energy has the Fermi level there, and exchanges atoms with Si. A solid element has its r²SCAN structure, a dense k-mesh, and no spin unless it's Cr, Mn, Fe, Co or Ni. Atoms keep their numbers in the clean stack. The near atoms' places count from the defect's centre, with z across the layers. Each is at its periodic image nearest that, so a bond may cross the cell's edge. An IAO charge is an atom's charge in our DFT code's intrinsic atomic orbitals. A distortion includes any shift of whole layers against each other, which so small a cell can exaggerate.", "the_site_in_the_clean_stack_in_HSE06": {"atoms": [{"atom": "Si85", "bonds_angstrom": ["Si 2.366", "Si 2.368", "Si 2.379", "Si 2.388"], "bond_angles_degrees": [99.8, 102.3, 107.1, 113.8, 114.9, 116.4], "iao_charge": -0.18}], "distances_between_its_neighbours_angstrom": [3.63, 3.71, 3.82, 3.96, 4.01, 4.04]}, "band_edges_eV": {"HSE06": {"Si": {"valence": 0.0, "conduction": 1.13}, "amorphous SiO₂": {"valence": -3.96, "conduction": 3.51}, "amorphous HfO₂": {"valence": -3.2, "conduction": 2.35}}, "HISS": {"Si": {"valence": 0.0, "conduction": 1.41}, "amorphous SiO₂": {"valence": -4.45, "conduction": 4.09}, "amorphous HfO₂": {"valence": -3.63, "conduction": 2.73}}, "TASK": {"Si": {"valence": 0.0, "conduction": 1.0}, "amorphous SiO₂": {"valence": -3.73, "conduction": 4.76}, "amorphous HfO₂": {"valence": -2.93, "conduction": 2.39}}, "r²SCAN": {"Si": {"valence": 0.0, "conduction": 0.76}, "amorphous SiO₂": {"valence": -3.36, "conduction": 3.0}, "amorphous HfO₂": {"valence": -2.68, "conduction": 1.77}}, "G₀W₀ from HSE06, in the bulk crystal, on HSE06's scale, with no like correction to the defect's levels": {"known_error": "G₀W₀'s edges aren't shown to be better than the hybrids'. It has no vertex terms or vibrations, its gap of Si is 1.41 eV, or 26% over the 1.12 measured at room temperature, and a start from r²SCAN made seven crystals' gaps 6 to 15% narrower.", "Si": {"valence": -0.55, "conduction": 0.86}}}, "lowest held charges as the Fermi level rises through the gap of Si": {"HSE06": ["+1", "0", "−1"], "HISS": ["+2", "+1", "0", "−1"], "TASK": ["+1", "0", "−1"], "r²SCAN": ["+1", "0", "−1"]}, "charge_transition_levels": [{"charges": "+2/+1", "eV": {"HSE06": -0.04, "HISS": 0.0, "TASK": -0.11}, "against Si": {"under the valence edge": ["HSE06", "TASK"], "in the gap": ["HISS"]}, "in_HSE06": {"both_charges_can_be_the_lowest": true, "mass_weighted_distortion_angstrom_root_u": 2.4, "from the edges of Si, eV": {"over_valence": -0.04, "under_conduction": 1.17}, "from the edges of amorphous SiO₂, eV": {"over_valence": 3.92, "under_conduction": 3.56}, "from the edges of amorphous HfO₂, eV": {"over_valence": 3.16, "under_conduction": 2.4}, "at the fixed atoms of charge +2": {"vertical_level_eV": 0.17, "relaxation_energy_eV": 0.21}, "eV in a cell of twice the area": -0.05}}, {"charges": "+1/0", "eV": {"HSE06": 0.39, "HISS": 0.73, "TASK": 0.08, "r²SCAN": 0.04}, "against Si": {"in the gap": ["HSE06", "HISS", "TASK", "r²SCAN"]}, "in_HSE06": {"both_charges_can_be_the_lowest": true, "mass_weighted_distortion_angstrom_root_u": 18.4, "note": "The two charges differ in their bonds, so the distortion and any relaxation energy include that rebonding, which may have a barrier.", "from the edges of Si, eV": {"over_valence": 0.39, "under_conduction": 0.74}, "from the edges of amorphous SiO₂, eV": {"over_valence": 4.35, "under_conduction": 3.12}, "from the edges of amorphous HfO₂, eV": {"over_valence": 3.59, "under_conduction": 1.96}, "at the fixed atoms of charge +1": {"vertical_level_eV": 0.94, "relaxation_energy_eV": 0.55}, "eV in a cell of twice the area": 0.25}}, {"charges": "0/−1", "eV": {"HSE06": 0.65, "HISS": 0.84, "TASK": 0.47, "r²SCAN": 0.39}, "against Si": {"in the gap": ["HSE06", "HISS", "TASK", "r²SCAN"]}, "in_HSE06": {"both_charges_can_be_the_lowest": true, "mass_weighted_distortion_angstrom_root_u": 2.3, "from the edges of Si, eV": {"over_valence": 0.65, "under_conduction": 0.48}, "from the edges of amorphous SiO₂, eV": {"over_valence": 4.6, "under_conduction": 2.87}, "from the edges of amorphous HfO₂, eV": {"over_valence": 3.85, "under_conduction": 1.71}, "at the fixed atoms of charge 0": {"vertical_level_eV": 0.84, "relaxation_energy_eV": 0.2}, "at the fixed atoms of charge −1": {"vertical_level_eV": 0.47, "relaxation_energy_eV": 0.18}, "eV in a cell of twice the area": 0.8}}, {"charges": "−1/−2", "eV": {"HSE06": 1.18, "HISS": 1.53, "TASK": 1.09, "r²SCAN": 0.93}, "against Si": {"over the conduction edge": ["HSE06", "HISS", "TASK", "r²SCAN"]}, "in_HSE06": {"both_charges_can_be_the_lowest": true, "mass_weighted_distortion_angstrom_root_u": 2.1, "from the edges of Si, eV": {"over_valence": 1.18, "under_conduction": -0.05}, "from the edges of amorphous SiO₂, eV": {"over_valence": 5.14, "under_conduction": 2.34}, "from the edges of amorphous HfO₂, eV": {"over_valence": 4.38, "under_conduction": 1.17}, "at the fixed atoms of charge −2": {"vertical_level_eV": 0.99, "relaxation_energy_eV": 0.19}, "eV in a cell of twice the area": 1.38}}], "U = E(q+1) + E(q−1) − 2E(q), in eV, by q": {"+1": {"HSE06": 0.43, "HISS": 0.72, "TASK": 0.2}, "0": {"HSE06": 0.26, "HISS": 0.11, "TASK": 0.39, "r²SCAN": 0.34}, "−1": {"HSE06": 0.53, "HISS": 0.7, "TASK": 0.62, "r²SCAN": 0.55}}, "charge_states": [{"charge": "+2", "formation_energy_eV": {"HSE06": 3.18, "HISS": 3.22}, "in_HSE06": {"net_spin_moment_mu_B": 0, "atoms": [{"atom": "Si77", "bonds_angstrom": {"Si82": 2.305, "Si69": 2.316, "Si66": 2.337}, "bond_angles_degrees": [117.0, 117.9, 118.7], "iao_charge": 0.24, "iao_charge_in_the_clean_stack": 0.0}, {"atom": "Si94", "bonds_angstrom": {"O105": 1.629, "O97": 1.691, "Si86": 2.357, "Si91": 2.429}, "bond_angles_degrees": [98.8, 105.2, 105.7, 110.9, 112.6, 123.4], "iao_charge": 1.06, "iao_charge_in_the_clean_stack": 1.07}, {"atom": "Si80", "bonds_angstrom": {"O97": 1.706, "Si70": 2.361, "Si88": 2.365, "Si71": 2.397}, "bond_angles_degrees": [103.5, 105.6, 105.9, 106.9, 111.9, 123.2], "iao_charge": 0.53, "iao_charge_in_the_clean_stack": 0.0}, {"atom": "Si95", "bonds_angstrom": {"O106": 1.562, "O99": 1.578, "Si84": 2.284}, "bond_angles_degrees": [113.6, 120.0, 124.1], "iao_charge": 1.34, "iao_charge_in_the_clean_stack": 1.08}, {"atom": "Si91", "bonds_angstrom": {"H102": 1.463, "Si81": 2.319, "Si88": 2.323, "Si94": 2.429}, "bond_angles_degrees": [101.3, 104.2, 104.2, 109.4, 113.3, 123.7], "iao_charge": 0.03, "iao_charge_in_the_clean_stack": 0.67}, {"atom": "O97", "bonds_angstrom": {"Si94": 1.691, "Si80": 1.706}, "bond_angles_degrees": [124.0], "iao_charge": -0.89, "iao_charge_in_the_clean_stack": -0.89}], "distances_across_the_defect_angstrom": {"Si94–Si80": 3.0, "Si77–Si80": 4.19, "Si80–Si95": 4.22, "Si77–Si94": 4.39, "Si94–Si95": 4.49, "Si77–Si95": 5.03}, "new_bonds_angstrom": {"Si80–O97": 1.71, "Si91–Si94": 2.43}, "broken_bonds_angstrom": {"Si91–O97": 3.16}, "largest_move_of_a_host_atom_angstrom": {"within 5 Å": 2.67, "beyond": 0.71}, "localised_orbitals": [{"eV": 0.16, "spin": "both", "filling": 0.0, "share_on_the_near_atoms": 0.6, "largest_shares": {"Si77": 0.39}}, {"eV": 0.79, "spin": "both", "filling": 0.0, "share_on_the_near_atoms": 0.45, "largest_shares": {"Si95": 0.17, "Si84": 0.05, "Si92": 0.05, "Si93": 0.04}}], "included_correction_for_periodic_images_eV": -0.22, "near_atoms_angstrom": {"O97": [0.84, -0.02, -0.19], "Si94": [1.83, -0.85, 0.9], "Si80": [1.42, 1.1, -1.34], "O105": [1.02, -1.38, 2.21], "Si77": [-1.61, -1.78, -1.66], "Si95": [-1.49, 2.09, 1.55], "O99": [0.02, 2.51, 1.66], "Si71": [-0.03, 2.46, -2.69], "Si88": [2.75, 2.58, -0.06], "O106": [-2.07, 1.48, 2.87], "Si91": [3.67, 0.74, 1.02], "Si86": [2.73, -2.79, -0.09], "Si66": [-2.76, -0.09, -2.8], "Si70": [2.72, -0.15, -2.86], "Si82": [-2.76, -2.88, 0.0], "Si69": [0.07, -2.9, -2.8], "Si84": [-2.91, 2.83, -0.08], "Si96": [1.24, 3.65, 1.42], "H102": [4.37, 1.09, 2.25], "Si81": [5.31, -0.19, -0.33]}}, "change of HSE06's formation energy in a cell of twice the area, eV": 0.05}, {"charge": "+1", "formation_energy_eV": {"HSE06": 3.14, "HISS": 3.22, "r²SCAN": 3.35}, "in_HSE06": {"net_spin_moment_mu_B": 1, "atoms": [{"atom": "Si77", "bonds_angstrom": {"Si69": 2.33, "Si82": 2.332, "Si66": 2.337}, "bond_angles_degrees": [111.5, 111.5, 112.4], "iao_charge": -0.03, "iao_charge_in_the_clean_stack": 0.0}, {"atom": "Si94", "bonds_angstrom": {"O105": 1.637, "O97": 1.676, "Si86": 2.357, "Si91": 2.429}, "bond_angles_degrees": [97.2, 105.0, 106.9, 111.6, 112.0, 124.0], "iao_charge": 1.05, "iao_charge_in_the_clean_stack": 1.07}, {"atom": "Si80", "bonds_angstrom": {"O97": 1.698, "Si88": 2.359, "Si70": 2.361, "Si71": 2.401}, "bond_angles_degrees": [100.8, 105.3, 106.6, 107.3, 112.4, 124.6], "iao_charge": 0.53, "iao_charge_in_the_clean_stack": 0.0}, {"atom": "Si95", "bonds_angstrom": {"O106": 1.57, "O99": 1.58, "Si84": 2.283}, "bond_angles_degrees": [111.8, 120.5, 124.8], "iao_charge": 1.33, "iao_charge_in_the_clean_stack": 1.08}, {"atom": "Si91", "bonds_angstrom": {"H102": 1.465, "Si81": 2.316, "Si88": 2.328, "Si94": 2.429}, "bond_angles_degrees": [100.8, 103.5, 104.7, 109.9, 112.7, 124.7], "iao_charge": 0.02, "iao_charge_in_the_clean_stack": 0.67}, {"atom": "O97", "bonds_angstrom": {"Si94": 1.676, "Si80": 1.698}, "bond_angles_degrees": [126.4], "iao_charge": -0.88, "iao_charge_in_the_clean_stack": -0.89}], "distances_across_the_defect_angstrom": {"Si94–Si80": 3.01, "Si77–Si80": 3.92, "Si77–Si94": 4.17, "Si80–Si95": 4.18, "Si94–Si95": 4.49, "Si77–Si95": 4.71}, "new_bonds_angstrom": {"Si80–O97": 1.7, "Si91–Si94": 2.43}, "broken_bonds_angstrom": {"Si91–O97": 3.12}, "largest_move_of_a_host_atom_angstrom": {"within 5 Å": 2.58, "beyond": 0.63}, "hirshfeld_spins": {"Si77": 0.53}, "hyperfine_couplings_MHz": [{"atom": "Si77", "isotope": "Si-29", "isotropic": -272.4, "principal_values": [-407.4, -205.2, -204.6]}, {"atom": "Si74", "isotope": "Si-29", "isotropic": -37.7, "principal_values": [-49.0, -32.8, -31.3]}, {"atom": "O97", "isotope": "O-17", "isotropic": -36.3, "principal_values": [-45.2, -31.9, -31.7]}, {"atom": "Si69", "isotope": "Si-29", "isotropic": 8.9, "principal_values": [6.1, 9.3, 11.1]}], "localised_orbitals": [{"eV": -0.36, "spin": "up", "filling": 1.0, "share_on_the_near_atoms": 0.56, "largest_shares": {"Si77": 0.34}}, {"eV": 0.91, "spin": "down", "filling": 0.0, "share_on_the_near_atoms": 0.59, "largest_shares": {"Si77": 0.2, "Si95": 0.15, "Si84": 0.04, "O97": 0.04}}, {"eV": 1.06, "spin": "up", "filling": 0.0, "share_on_the_near_atoms": 0.47, "largest_shares": {"Si95": 0.21, "Si84": 0.06, "Si92": 0.06, "O99": 0.04}}, {"eV": 1.21, "spin": "down", "filling": 0.0, "share_on_the_near_atoms": 0.48, "largest_shares": {"Si77": 0.18, "Si95": 0.07, "Si82": 0.04, "Si69": 0.03}}], "included_correction_for_periodic_images_eV": -0.03, "near_atoms_angstrom": {"O97": [0.91, 0.04, -0.12], "Si80": [1.43, 1.12, -1.33], "Si94": [1.89, -0.83, 0.92], "Si77": [-1.44, -1.56, -1.49], "O105": [1.07, -1.36, 2.24], "Si95": [-1.48, 2.08, 1.51], "O99": [0.03, 2.53, 1.65], "Si71": [-0.03, 2.45, -2.68], "O106": [-2.03, 1.45, 2.84], "Si88": [2.76, 2.59, -0.06], "Si86": [2.74, -2.78, -0.09], "Si66": [-2.74, -0.13, -2.79], "Si91": [3.72, 0.77, 1.02], "Si70": [2.7, -0.15, -2.86], "Si82": [-2.75, -2.87, -0.08], "Si69": [0.01, -2.86, -2.77], "Si84": [-2.92, 2.82, -0.1], "Si96": [1.24, 3.66, 1.4], "H102": [4.43, 1.15, 2.24], "Si81": [5.34, -0.19, -0.33]}}, "change of HSE06's formation energy in a cell of twice the area, eV": 0.04, "higher_forms_without_the_electronic_search": {"r²SCAN": [{"eV_higher": 0.1, "net_spin_moment_mu_B": 1, "new_bonds_angstrom": {"Si94–O99": 1.69, "Si95–Si96": 2.47}, "broken_bonds_angstrom": {"Si96–O99": 3.33}}, {"eV_higher": 0.25, "net_spin_moment_mu_B": 1}, {"eV_higher": 1.05, "net_spin_moment_mu_B": 1, "new_bonds_angstrom": {"Si94–O98": 1.91}}]}}, {"charge": "0", "formation_energy_eV": {"HSE06": 3.53, "HISS": 3.95, "r²SCAN": 3.39}, "in_HSE06": {"net_spin_moment_mu_B": 0, "atoms": [{"atom": "Si77", "bonds_angstrom": {"Si69": 2.343, "Si66": 2.361, "Si82": 2.515}, "bond_angles_degrees": [99.6, 101.0, 112.3], "iao_charge": -0.01, "iao_charge_in_the_clean_stack": 0.0}, {"atom": "Si94", "bonds_angstrom": {"O105": 1.624, "O97": 1.636, "O99": 1.677, "Si86": 2.467}, "bond_angles_degrees": [95.7, 98.6, 105.2, 106.0, 109.4, 139.8], "iao_charge": 1.4, "iao_charge_in_the_clean_stack": 1.07}, {"atom": "Si80", "bonds_angstrom": {"Si71": 2.334, "Si70": 2.343, "Si88": 2.488}, "bond_angles_degrees": [99.7, 102.7, 111.8], "iao_charge": -0.01, "iao_charge_in_the_clean_stack": 0.0}, {"atom": "Si95", "bonds_angstrom": {"O106": 1.636, "O99": 1.68, "Si96": 2.444, "Si84": 2.541}, "bond_angles_degrees": [95.7, 103.0, 105.1, 107.1, 115.8, 130.8], "iao_charge": 1.0, "iao_charge_in_the_clean_stack": 1.08}, {"atom": "Si96", "bonds_angstrom": {"O107": 1.677, "Si88": 2.383, "Si95": 2.444, "Si87": 2.455}, "bond_angles_degrees": [97.0, 101.4, 104.3, 113.3, 114.8, 122.5], "iao_charge": 0.52, "iao_charge_in_the_clean_stack": 1.08}, {"atom": "O99", "bonds_angstrom": {"Si94": 1.677, "Si95": 1.68}, "bond_angles_degrees": [159.6], "iao_charge": -0.89, "iao_charge_in_the_clean_stack": -0.91}], "distances_across_the_defect_angstrom": {"Si77–Si80": 3.09, "Si94–Si95": 3.3, "Si94–Si80": 3.49, "Si80–Si95": 3.54, "Si77–Si94": 3.84, "Si77–Si95": 4.11}, "new_bonds_angstrom": {"Si94–O99": 1.68, "Si95–Si96": 2.44}, "broken_bonds_angstrom": {"Si96–O99": 3.31}, "largest_move_of_a_host_atom_angstrom": {"within 5 Å": 2.43, "beyond": 0.31}, "localised_orbitals": [{"eV": 0.82, "spin": "both", "filling": 0.0, "share_on_the_near_atoms": 0.64, "largest_shares": {"Si77": 0.19, "Si80": 0.19, "Si88": 0.06, "Si82": 0.06}}], "included_correction_for_periodic_images_eV": 0.0, "near_atoms_angstrom": {"O99": [0.23, 0.28, 1.14], "Si94": [1.48, -0.83, 1.26], "Si80": [1.04, 1.05, -1.65], "Si77": [-1.12, -1.16, -1.55], "Si95": [-0.66, 1.69, 1.38], "O105": [1.07, -1.8, 2.49], "O97": [2.81, 0.04, 1.67], "O106": [-1.5, 1.5, 2.77], "Si88": [2.46, 2.54, -0.25], "Si86": [2.58, -2.58, -0.08], "Si82": [-2.61, -2.65, -0.19], "Si84": [-2.59, 2.68, 0.06], "Si96": [1.0, 3.49, 1.38], "Si66": [-2.71, 0.02, -2.83], "Si71": [-0.1, 2.66, -2.9], "Si69": [0.02, -2.77, -2.81], "Si70": [2.63, -0.09, -2.95], "O107": [1.7, 3.75, 2.88], "Si87": [-0.07, 5.29, 0.09]}}, "change of HSE06's formation energy in a cell of twice the area, eV": -0.1, "higher_forms_without_the_electronic_search": {"HSE06": [{"eV_higher": 0.06, "net_spin_moment_mu_B": 0, "new_bonds_angstrom": {"Si77–O99": 1.69, "Si80–O99": 1.69, "Si91–Si94": 2.43, "Si95–Si96": 2.42, "Si95–O97": 1.67}, "broken_bonds_angstrom": {"Si91–O97": 3.25, "Si95–O99": 3.26, "Si96–O99": 4.59}}], "r²SCAN": [{"eV_higher": 0.11, "net_spin_moment_mu_B": 0, "new_bonds_angstrom": {"Si80–O97": 1.69, "Si91–Si94": 2.43}, "broken_bonds_angstrom": {"Si91–O97": 3.08}}, {"eV_higher": 0.16, "net_spin_moment_mu_B": 0, "new_bonds_angstrom": {"Si77–O99": 1.69, "Si80–O99": 1.69, "Si91–Si94": 2.44, "Si95–Si96": 2.42, "Si95–O97": 1.68}, "broken_bonds_angstrom": {"Si91–O97": 3.27, "Si95–O99": 3.24, "Si96–O99": 4.57}}, {"eV_higher": 0.25, "net_spin_moment_mu_B": 0}, {"eV_higher": 0.31, "net_spin_moment_mu_B": 0, "new_bonds_angstrom": {"Si86–O105": 1.67, "Si94–O99": 1.66, "Si94–Si251": 2.34, "Si95–Si96": 2.45}, "broken_bonds_angstrom": {"Si86–Si94": 3.11, "Si96–O99": 3.27, "O105–Si251": 3.43}}, {"eV_higher": 0.48, "net_spin_moment_mu_B": 0, "new_bonds_angstrom": {"Si94–Si251": 2.4, "Si95–O105": 1.67}, "broken_bonds_angstrom": {"O105–Si251": 3.15}}, {"eV_higher": 0.63, "net_spin_moment_mu_B": 0}, {"eV_higher": 1.13, "net_spin_moment_mu_B": 0, "new_bonds_angstrom": {"Si94–O98": 1.88}}, {"eV_higher": 1.36, "net_spin_moment_mu_B": 0, "new_bonds_angstrom": {"Si86–O97": 1.67, "Si91–Si94": 2.49}, "broken_bonds_angstrom": {"Si86–Si94": 3.13, "Si91–O97": 3.22}}]}}, {"charge": "−1", "formation_energy_eV": {"HSE06": 4.18, "HISS": 4.78, "r²SCAN": 3.78}, "in_HSE06": {"net_spin_moment_mu_B": 1, "atoms": [{"atom": "Si77", "bonds_angstrom": {"Si69": 2.342, "Si66": 2.366, "Si82": 2.427}, "bond_angles_degrees": [101.1, 102.2, 107.9], "iao_charge": -0.15, "iao_charge_in_the_clean_stack": 0.0}, {"atom": "Si94", "bonds_angstrom": {"O105": 1.64, "O97": 1.642, "O99": 1.666, "Si86": 2.467}, "bond_angles_degrees": [94.5, 99.1, 102.6, 105.8, 107.8, 143.5], "iao_charge": 1.38, "iao_charge_in_the_clean_stack": 1.07}, {"atom": "Si80", "bonds_angstrom": {"Si71": 2.327, "Si70": 2.338, "Si88": 2.401}, "bond_angles_degrees": [102.4, 105.3, 109.1], "iao_charge": -0.17, "iao_charge_in_the_clean_stack": 0.0}, {"atom": "Si95", "bonds_angstrom": {"O106": 1.652, "O99": 1.663, "Si96": 2.453, "Si84": 2.534}, "bond_angles_degrees": [95.3, 103.8, 104.3, 106.7, 114.1, 132.5], "iao_charge": 1.0, "iao_charge_in_the_clean_stack": 1.08}, {"atom": "Si96", "bonds_angstrom": {"O107": 1.694, "Si88": 2.38, "Si87": 2.452, "Si95": 2.453}, "bond_angles_degrees": [99.5, 101.9, 103.5, 112.2, 114.7, 122.1], "iao_charge": 0.5, "iao_charge_in_the_clean_stack": 1.08}, {"atom": "O99", "bonds_angstrom": {"Si95": 1.663, "Si94": 1.666}, "bond_angles_degrees": [160.2], "iao_charge": -0.89, "iao_charge_in_the_clean_stack": -0.91}], "distances_across_the_defect_angstrom": {"Si94–Si95": 3.28, "Si77–Si80": 3.36, "Si94–Si80": 3.43, "Si80–Si95": 3.47, "Si77–Si94": 3.77, "Si77–Si95": 4.08}, "new_bonds_angstrom": {"Si94–O99": 1.67, "Si95–Si96": 2.45}, "broken_bonds_angstrom": {"Si96–O99": 3.34}, "largest_move_of_a_host_atom_angstrom": {"within 5 Å": 2.43, "beyond": 0.31}, "hirshfeld_spins": {"Si77": 0.25, "Si80": 0.23, "Si88": 0.06, "Si82": 0.06}, "hyperfine_couplings_MHz": [{"atom": "Si77", "isotope": "Si-29", "isotropic": -446.5, "principal_values": [-498.3, -422.8, -418.3]}, {"atom": "Si80", "isotope": "Si-29", "isotropic": -375.6, "principal_values": [-428.9, -351.1, -346.9]}, {"atom": "Si82", "isotope": "Si-29", "isotropic": -72.2, "principal_values": [-80.9, -69.4, -66.4]}, {"atom": "Si88", "isotope": "Si-29", "isotropic": -57.0, "principal_values": [-65.6, -54.3, -51.1]}], "localised_orbitals": [{"eV": -0.21, "spin": "up", "filling": 1.0, "share_on_the_near_atoms": 0.49, "largest_shares": {"Si77": 0.13, "Si80": 0.12, "Si70": 0.04, "Si69": 0.03}}, {"eV": 0.1, "spin": "down", "filling": 1.0, "share_on_the_near_atoms": 0.63, "largest_shares": {"Si77": 0.19, "Si80": 0.17, "Si69": 0.04, "Si70": 0.04}}, {"eV": 0.53, "spin": "up", "filling": 1.0, "share_on_the_near_atoms": 0.67, "largest_shares": {"Si80": 0.21, "Si77": 0.2, "Si82": 0.05, "Si88": 0.05}}, {"eV": 1.36, "spin": "down", "filling": 0.0, "share_on_the_near_atoms": 0.62, "largest_shares": {"Si77": 0.19, "Si80": 0.18, "Si88": 0.05, "Si82": 0.05}}], "included_correction_for_periodic_images_eV": -0.08, "near_atoms_angstrom": {"O99": [0.19, 0.26, 1.23], "Si94": [1.46, -0.81, 1.23], "Si77": [-1.19, -1.25, -1.41], "Si80": [1.15, 1.16, -1.56], "Si95": [-0.65, 1.69, 1.36], "O97": [2.79, 0.06, 1.65], "O105": [1.09, -1.8, 2.48], "O106": [-1.49, 1.55, 2.78], "Si86": [2.56, -2.58, -0.1], "Si88": [2.54, 2.62, -0.25], "Si84": [-2.59, 2.67, 0.05], "Si82": [-2.68, -2.73, -0.21], "Si66": [-2.69, -0.04, -2.79], "Si96": [1.02, 3.49, 1.36], "Si71": [-0.05, 2.66, -2.87], "Si69": [-0.04, -2.77, -2.77], "Si70": [2.63, -0.03, -2.93], "O107": [1.68, 3.75, 2.89], "Si87": [-0.08, 5.29, 0.09]}}, "change of HSE06's formation energy in a cell of twice the area, eV": 0.05, "higher_forms_without_the_electronic_search": {"r²SCAN": [{"eV_higher": 0.26, "net_spin_moment_mu_B": 1, "new_bonds_angstrom": {"Si80–O99": 1.69, "Si94–O99": 1.64, "Si95–Si96": 2.43}, "broken_bonds_angstrom": {"Si95–O99": 3.13, "Si96–O99": 3.71}}, {"eV_higher": 0.33, "net_spin_moment_mu_B": 1, "new_bonds_angstrom": {"Si77–O99": 1.68, "Si94–O99": 1.65, "Si95–Si96": 2.45}, "broken_bonds_angstrom": {"Si95–O99": 3.44, "Si96–O99": 5.01}}, {"eV_higher": 0.39, "net_spin_moment_mu_B": 1}, {"eV_higher": 0.56, "net_spin_moment_mu_B": 1, "new_bonds_angstrom": {"Si84–O106": 1.66, "Si94–O99": 1.66, "Si95–Si96": 2.48, "Si95–Si160": 2.43}, "broken_bonds_angstrom": {"Si84–Si95": 3.19, "Si96–O99": 3.35, "O106–Si160": 3.3}}, {"eV_higher": 0.59, "net_spin_moment_mu_B": 1, "new_bonds_angstrom": {"Si80–Si94": 2.55, "Si80–Si95": 2.63}, "broken_bonds_angstrom": {"Si70–Si80": 2.79}}, {"eV_higher": 0.81, "net_spin_moment_mu_B": 1}, {"eV_higher": 1.22, "net_spin_moment_mu_B": 1, "new_bonds_angstrom": {"Si86–O97": 1.66, "Si91–Si94": 2.5, "Si94–Si95": 2.57}, "broken_bonds_angstrom": {"Si86–Si94": 3.14, "Si91–O97": 3.28}}]}}, {"charge": "−2", "formation_energy_eV": {"HSE06": 5.36, "HISS": 6.32, "r²SCAN": 4.71}, "in_HSE06": {"net_spin_moment_mu_B": 0, "atoms": [{"atom": "Si77", "bonds_angstrom": {"Si69": 2.352, "Si66": 2.386, "Si82": 2.394}, "bond_angles_degrees": [99.6, 99.9, 102.4], "iao_charge": -0.27, "iao_charge_in_the_clean_stack": 0.0}, {"atom": "Si94", "bonds_angstrom": {"O97": 1.652, "O105": 1.663, "O99": 1.664, "Si86": 2.477}, "bond_angles_degrees": [92.6, 99.0, 99.3, 105.2, 105.7, 148.5], "iao_charge": 1.35, "iao_charge_in_the_clean_stack": 1.07}, {"atom": "Si80", "bonds_angstrom": {"Si71": 2.338, "Si70": 2.344, "Si88": 2.362}, "bond_angles_degrees": [101.3, 104.8, 105.2], "iao_charge": -0.28, "iao_charge_in_the_clean_stack": 0.0}, {"atom": "Si95", "bonds_angstrom": {"O99": 1.651, "O106": 1.67, "Si96": 2.453, "Si84": 2.529}, "bond_angles_degrees": [94.8, 101.1, 104.7, 108.0, 113.1, 134.0], "iao_charge": 0.99, "iao_charge_in_the_clean_stack": 1.08}, {"atom": "Si96", "bonds_angstrom": {"O107": 1.71, "Si88": 2.381, "Si87": 2.447, "Si95": 2.453}, "bond_angles_degrees": [101.1, 102.3, 102.9, 111.4, 115.1, 121.6], "iao_charge": 0.47, "iao_charge_in_the_clean_stack": 1.08}, {"atom": "O99", "bonds_angstrom": {"Si95": 1.651, "Si94": 1.664}, "bond_angles_degrees": [157.1], "iao_charge": -0.89, "iao_charge_in_the_clean_stack": -0.91}], "distances_across_the_defect_angstrom": {"Si94–Si95": 3.25, "Si94–Si80": 3.26, "Si80–Si95": 3.39, "Si77–Si80": 3.39, "Si77–Si94": 3.61, "Si77–Si95": 4.0}, "new_bonds_angstrom": {"Si94–O99": 1.66, "Si95–Si96": 2.45}, "broken_bonds_angstrom": {"Si96–O99": 3.35}, "largest_move_of_a_host_atom_angstrom": {"within 5 Å": 2.4, "beyond": 0.31}, "localised_orbitals": [{"eV": 0.29, "spin": "both", "filling": 1.0, "share_on_the_near_atoms": 0.44, "largest_shares": {"Si77": 0.1, "Si80": 0.1, "Si69": 0.04, "Si70": 0.04}}, {"eV": 1.07, "spin": "both", "filling": 1.0, "share_on_the_near_atoms": 0.68, "largest_shares": {"Si77": 0.21, "Si80": 0.19, "Si82": 0.06, "Si88": 0.06}}], "included_correction_for_periodic_images_eV": -0.29, "near_atoms_angstrom": {"O99": [0.14, 0.27, 1.34], "Si94": [1.43, -0.77, 1.18], "Si77": [-1.18, -1.27, -1.27], "Si80": [1.19, 1.16, -1.44], "Si95": [-0.65, 1.72, 1.35], "O97": [2.76, 0.09, 1.64], "O105": [1.11, -1.79, 2.45], "O106": [-1.49, 1.61, 2.79], "Si86": [2.55, -2.57, -0.11], "Si88": [2.58, 2.66, -0.26], "Si84": [-2.6, 2.66, 0.04], "Si66": [-2.66, -0.1, -2.73], "Si71": [-0.01, 2.62, -2.82], "Si69": [-0.09, -2.75, -2.73], "Si96": [1.03, 3.5, 1.34], "Si82": [-2.72, -2.78, -0.24], "Si70": [2.62, 0.0, -2.89], "O107": [1.67, 3.76, 2.9], "Si87": [-0.08, 5.29, 0.09]}}, "change of HSE06's formation energy in a cell of twice the area, eV": 0.26, "higher_forms_without_the_electronic_search": {"r²SCAN": [{"eV_higher": 0.41, "net_spin_moment_mu_B": 0, "new_bonds_angstrom": {"Si86–O97": 1.66, "Si91–Si94": 2.41, "Si94–O99": 1.64, "Si95–Si96": 2.43}, "broken_bonds_angstrom": {"Si86–Si94": 3.05, "Si91–O97": 3.31, "Si96–O99": 3.27}}, {"eV_higher": 0.47, "net_spin_moment_mu_B": 0, "new_bonds_angstrom": {"Si94–Si95": 2.57}, "broken_bonds_angstrom": {"Si86–Si94": 2.73}}, {"eV_higher": 0.53, "net_spin_moment_mu_B": 0, "new_bonds_angstrom": {"Si80–Si94": 2.51, "Si80–Si95": 2.54}, "broken_bonds_angstrom": {"Si70–Si80": 2.86}}, {"eV_higher": 0.69, "net_spin_moment_mu_B": 0}, {"eV_higher": 0.97, "net_spin_moment_mu_B": 0, "new_bonds_angstrom": {"Si86–O97": 1.65, "Si91–Si94": 2.51, "Si94–Si95": 2.52}, "broken_bonds_angstrom": {"Si86–Si94": 3.17, "Si91–O97": 3.29}}]}}], "charges_tried_and_not_held": {"r²SCAN": {"+4": "a hole lay in the stack's own filled states, wholly or in part", "+3": "a hole lay in the stack's own filled states, wholly or in part", "+2": "a hole lay in the stack's own filled states, wholly or in part", "−3": "the charge or a change of bonds went elsewhere in the stack", "−4": "the charge or a change of bonds went elsewhere in the stack"}}, "agreement_of_the_functionals": {"formation_energies_of_one_sign": "5 of 5"}, "run_times": ["r²SCAN relaxation in our DFT code, 49 runs (288 to 289 atoms): 156 to 3,077 s each on 16 vCPUs (AMD EPYC, AMD EPYC 9755, Intel Xeon).", "search of the defect's forms with the learned potential PET-MAD, 2 runs (288 atoms): 572 to 700 s each on 16 vCPUs (AMD EPYC, Intel Xeon).", "r²SCAN single point with a search for lower states in our DFT code (289 atoms): 184 s on 32 vCPUs (AMD EPYC).", "r²SCAN rough single points on the proposed forms in our DFT code, 8 runs (288 atoms): 172 to 825 s each on 16 vCPUs (AMD EPYC, Intel Xeon).", "relaxations with a learned potential, and not DFT, 10 runs (288 atoms): 7 to 20 s each on one shared H100.", "r²SCAN relaxation in our DFT code, 39 runs (288 to 289 atoms): 15 to 50 s each on one H100.", "r²SCAN single point with a search for lower states in our DFT code, 8 runs (288 atoms): 21 to 70 s each on one H100.", "HSE06 relaxation in our DFT code (289 atoms): 481 s on 32 vCPUs (AMD EPYC).", "HSE06 single point with a search for lower states in our DFT code, 12 runs (288 to 289 atoms): 62 to 273 s each on one H100.", "HSE06 relaxation in our DFT code, 11 runs (288 to 577 atoms): 24 to 143 s each on one H100.", "HISS single point with a search for lower states in our DFT code, 5 runs (288 atoms): 91 to 101 s each on one H100.", "HISS single point with a search for lower states in our DFT code (289 atoms): 100 s on one H200.", "TASK single point with a search for lower states in our DFT code, 5 runs (288 atoms): 20 to 48 s each on one H100.", "TASK single point with a search for lower states in our DFT code (289 atoms): 215 s on 32 vCPUs (AMD EPYC).", "HSE06 relaxation in our DFT code (578 atoms): 81 s on one H200."]}